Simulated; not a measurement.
{"formula": "Sr4Ni3O9", "space_group": "P321", "property": "effective masses", "method": {"name": "r²SCAN+U without spin–orbit coupling or phonons, as the bare bands' conductivity masses, averaged over each edge's carriers at 300 K", "program": "The DFT code and BoltzTraP2 26.3.1"}, "notes": ["A carrier's mass is the harmonic mean over directions.", "The distance to the next band is the least at one k-point, among the states within 0.1 eV of the edge.", "A density-of-states mass is that of one band with both spins which would hold as many carriers.", "The moments are held in their order, which a real crystal may have lost at 300 K. Another order, even of nearly the same energy, can halve or double a heavy mass.", "These masses can depend strongly on the U, and with the same U two codes differed by a quarter in one of our tests. Real carriers in such a crystal may hop as small polarons, which are left out.", "Coordinates of k are in the reciprocal axes of the conventional cell.", "The remaining notes are on the crystal's structure and ground state.", "In our tests on oxides of divalent Mn or Ni, the gap in r²SCAN with a U was mostly too narrow, by up to 1.8 eV.", "r²SCAN+U can choose the wrong magnetic order, or give one to a crystal that really has none."], "caution": "Some of these results are doubtful; see the notes after them.", "values": {"electron_mass_mₑ": 7.7, "electron_masses_by_direction_mₑ": {"in the ab plane": 7.6, "along c": 8.0}, "electron_density_of_states_mass_mₑ": 7.9, "effective_density_of_conduction_states_at_300_K_per_cm3": 5.6e+20, "conduction_bottom_at": "Γ", "distance_to_the_next_conduction_band_of_its_spin_eV": 0.0, "distance_to_the_conduction_bottom_of_the_other_spin_eV": 0.0, "hole_mass_mₑ": 13, "hole_masses_by_direction_mₑ": {"in the ab plane": 20, "along c": 7.1}, "hole_density_of_states_mass_mₑ": 12, "effective_density_of_valence_states_at_300_K_per_cm3": 1.1e+21, "valence_top_at": "near k = (0.34, 0.3, 0.32)", "distance_to_the_next_valence_band_of_its_spin_eV": 0.0, "distance_to_the_valence_top_of_the_other_spin_eV": 0.0}, "structure": {"cell": {"a": 9.453, "c": 7.771}, "sites": [["Sr", "3e", 0.3601, 0, 0], ["Sr", "3f", 0.3323, 0, 0.5], ["Sr", "6g", 0.0245, 0.6923, 0.2497], ["Ni", "1a", 0, 0, 0], ["Ni", "2c", 0, 0, 0.3407], ["Ni", "2d", "1/3", "2/3", 0.0966], ["Ni", "2d", "1/3", "2/3", 0.417], ["Ni", "2d", "1/3", "2/3", 0.7467], ["O", "3f", 0.8499, 0, 0.5], ["O", "6g", 0.0134, 0.165, 0.8005], ["O", "6g", 0.1731, 0.5197, 0.2572], ["O", "6g", 0.1818, 0.6733, 0.559], ["O", "6g", 0.1834, 0.6832, 0.9581]], "relaxed_in": "r²SCAN+U (U = 2.4 eV on Ni)", "starting_structure": "a calculated one from the Materials Project"}, "ground_state": {"method": "r²SCAN+U", "program": "dft", "energy_above_hull_meV_per_atom": 0, "magnetic_order": "ferrimagnetic", "kind_of_order_is_decided_in_this_method": false}, "notes_on_the_results": {"notes": ["Two bands of one spin meet at the conduction bottom.", "HSE06 puts the valence top near k = (0, 0, 0.35), so the holes' masses may differ from these.", "The gap of these bands, 1.64 eV, is well under HSE06's, 2.77, but HSE06 can overstate the gaps of such compounds, so either may be the nearer.", "The remaining notes are on the crystal's structure and ground state.", "The magnetic order is undecided, since the lowest states are too close to rank with confidence."], "on_the_method": {"known_error": "We have no test on magnets or on bands as narrow as its electrons' and holes', whose masses depend strongly on the functional and the U, and whose real carriers often hop as small polarons."}}, "run_times": {"this_property": ["r²SCAN+U single point with band energies, 8 runs (48 atoms, 72 k-points, spin-polarised): from 81 s (bands at 1 k-point) to 14 min (bands at 160 k-points) on 16 vCPUs, summing to 55 min.", "BoltzTraP2, band interpolation and Boltzmann transport (48 atoms, 42 bands, 221 irreducible k-points): 8 s on 4 vCPUs (Intel Xeon).", "Together these used 15 vCPU-hours."]}}